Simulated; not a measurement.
{"series": "On α-PdCl₂(110), HL hands one L to one Pd atom, and leaves with one of the surface's halogen atoms", "what_changes": "the ligand L", "about": "These values are gathered from the members' own records, and the series may have further members that aren't given here. A pair of members is compared in the methods that have both. The methods disagree on it if two put it in opposite orders, each by more than any stated margin, and it's otherwise too close to tell if one is within that margin. Signs are counted likewise. A percentage is null where the mean size is within the margin. Agreement between methods doesn't show that they're right.", "quantities": [{"quantity": "the adsorption energy, in eV", "methods_and_checks": ["A model of a step in thermal atomic layer etching. Materials and reagents are varied systematically, so this pair needn't be a known or workable etch. A star marks what is bound to the surface. Each gas is the one written molecule, though some would condense or form dimers, as those of Al and Ga do strongly. Plane-wave PAW DFT on slabs in the DFT code, with no zero-point terms. A learned potential proposed the structures, r²SCAN+rVV10 converged them, and any other method is a single point on those. This sort missed our check against the temperatures at which chlorosilanes begin to exchange Cl for F on fluoride powders, which tests only an order. Over 14 cases, the path's highest point over the free reagent in r²SCAN+rVV10 put 16 of 22 like pairs (73%) in the measured order, where the mark was 75% and chance gives 50%. No other reagent or sort of surface was tested. Si(CH₃)₄, which doesn't react, lay above SiCl₄ on 5 of the 5 fluorides that have both values, where the mark was 5 of 6. No single step's measured barrier was found. RPBE has no dispersion term, so can put a state that dispersion binds, as it does a large adsorbed molecule, far too high. The methods' agreement is therefore also counted without it. A search with twice the effort and another seed led DFT to a highest saddle or a product over 0.1 eV lower in 8 of 28 repeated cases (by up to 1.19 eV), and to another sort of outcome in 3. On bare oxides alone, it found a lower one in 4 of 7. "], "members": [{"member": "Me₂amd", "note": "Cl* + H(Me₂amd) → Me₂amd* + HCl. Me₂amd is N,N'-dimethylacetamidinate. The gap all but closes on the way. Its own record lists a doubt.", "r²SCAN+rVV10": -0.84, "HSE06-D3(BJ)": -0.72, "rev-vdW-DF2": -0.85, "RPBE": -0.29}, {"member": "acac", "note": "Cl* + Hacac → acac* + HCl. acac is acetylacetonate. Its own record lists a doubt.", "r²SCAN+rVV10": -0.65, "HSE06-D3(BJ)": -0.7, "rev-vdW-DF2": -0.53, "RPBE": 0.37}], "agreement": {"margin": 0.03, "all methods but RPBE": {"on_each_member's_sign": {"agree": 2, "disagree": 0}, "on_each_pair's_order": {"agree": 0, "disagree": 0, "too_close_to_tell": 1}}, "all methods": {"on_each_member's_sign": {"agree": 1, "disagree": 1}, "on_each_pair's_order": {"agree": 0, "disagree": 0, "too_close_to_tell": 1}}, "HSE06-D3(BJ) against r²SCAN+rVV10": {"on_each_member's_sign": {"agree": 2, "disagree": 0}, "on_each_pair's_order": {"agree": 0, "disagree": 0, "too_close_to_tell": 1}, "mean_difference": 0.035, "mean_absolute_difference_as_percent_of_the_mean_size": 11.4, "mean_absolute_difference_in_changes_between_members_as_percent_of_their_mean_size": 89.5}, "rev-vdW-DF2 against r²SCAN+rVV10": {"on_each_member's_sign": {"agree": 2, "disagree": 0}, "on_each_pair's_order": {"agree": 1, "disagree": 0}, "mean_difference": 0.055, "mean_absolute_difference_as_percent_of_the_mean_size": 8.7, "mean_absolute_difference_in_changes_between_members_as_percent_of_their_mean_size": 68.4}, "RPBE against r²SCAN+rVV10": {"on_each_member's_sign": {"agree": 1, "disagree": 1}, "on_each_pair's_order": {"agree": 1, "disagree": 0}, "mean_difference": 0.785, "mean_absolute_difference_as_percent_of_the_mean_size": 105.4, "mean_absolute_difference_in_changes_between_members_as_percent_of_their_mean_size": 247.4}}}, {"quantity": "the reaction energy, in eV", "methods_and_checks": ["A model of a step in thermal atomic layer etching. Materials and reagents are varied systematically, so this pair needn't be a known or workable etch. A star marks what is bound to the surface. Each gas is the one written molecule, though some would condense or form dimers, as those of Al and Ga do strongly. Plane-wave PAW DFT on slabs in the DFT code, with no zero-point terms. A learned potential proposed the structures, r²SCAN+rVV10 converged them, and any other method is a single point on those. This sort missed our check against the temperatures at which chlorosilanes begin to exchange Cl for F on fluoride powders, which tests only an order. Over 14 cases, the path's highest point over the free reagent in r²SCAN+rVV10 put 16 of 22 like pairs (73%) in the measured order, where the mark was 75% and chance gives 50%. No other reagent or sort of surface was tested. Si(CH₃)₄, which doesn't react, lay above SiCl₄ on 5 of the 5 fluorides that have both values, where the mark was 5 of 6. No single step's measured barrier was found. RPBE has no dispersion term, so can put a state that dispersion binds, as it does a large adsorbed molecule, far too high. The methods' agreement is therefore also counted without it. A search with twice the effort and another seed led DFT to a highest saddle or a product over 0.1 eV lower in 8 of 28 repeated cases (by up to 1.19 eV), and to another sort of outcome in 3. On bare oxides alone, it found a lower one in 4 of 7. "], "members": [{"member": "Me₂amd", "note": "Cl* + H(Me₂amd) → Me₂amd* + HCl. Me₂amd is N,N'-dimethylacetamidinate. The gap all but closes on the way. The surface after is in the lowest form that was found with the ligand on that atom, and not the path's own. Its own record lists a doubt.", "r²SCAN+rVV10": 0.31, "rev-vdW-DF2": 0.19, "RPBE": 0.52, "HSE06-D3(BJ)": 0.47}, {"member": "acac", "note": "Cl* + Hacac → acac* + HCl. acac is acetylacetonate. The surface after is in the lowest form that was found with the ligand on that atom, and not the path's own. Its own record lists a doubt.", "r²SCAN+rVV10": 0.88, "rev-vdW-DF2": 0.85, "RPBE": 0.74, "HSE06-D3(BJ)": 1.05}], "agreement": {"margin": 0.03, "all methods but RPBE": {"on_each_member's_sign": {"agree": 2, "disagree": 0}, "on_each_pair's_order": {"agree": 1, "disagree": 0}}, "all methods": {"on_each_member's_sign": {"agree": 2, "disagree": 0}, "on_each_pair's_order": {"agree": 1, "disagree": 0}}, "rev-vdW-DF2 against r²SCAN+rVV10": {"on_each_member's_sign": {"agree": 2, "disagree": 0}, "on_each_pair's_order": {"agree": 1, "disagree": 0}, "mean_difference": -0.075, "mean_absolute_difference_as_percent_of_the_mean_size": 12.6, "mean_absolute_difference_in_changes_between_members_as_percent_of_their_mean_size": 15.8}, "HSE06-D3(BJ) against r²SCAN+rVV10": {"on_each_member's_sign": {"agree": 2, "disagree": 0}, "on_each_pair's_order": {"agree": 1, "disagree": 0}, "mean_difference": 0.165, "mean_absolute_difference_as_percent_of_the_mean_size": 27.7, "mean_absolute_difference_in_changes_between_members_as_percent_of_their_mean_size": 1.8}, "RPBE against r²SCAN+rVV10": {"on_each_member's_sign": {"agree": 2, "disagree": 0}, "on_each_pair's_order": {"agree": 1, "disagree": 0}, "mean_difference": 0.035, "mean_absolute_difference_as_percent_of_the_mean_size": 29.4, "mean_absolute_difference_in_changes_between_members_as_percent_of_their_mean_size": 61.4}}}]}